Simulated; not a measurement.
{"formula": "LaFeO3", "space_group": "Pnma", "property": "orbital make-up of the electronic states", "method": {"name": "r²SCAN+U (U = 2.5 eV on Fe), with Löwdin's projections of the states", "program": "our DFT code", "known_error": "In our tests on eleven compounds of Cr to Ni, VASP's U, which acts on other orbitals than our DFT code's, gave the d states 1 to 9 points more of the valence edge, in one made the lowest empty state another band's, and moved the d states' centre up by up to 0.4 eV and the anion's p down by up to 0.6 in the five where those were compared, while another choice of orbitals often changes a share by 10 to 60% of itself."}, "notes": ["Our DFT code projects the states on free atoms' orbitals, made orthogonal by Löwdin's method, and our own script averages over energy, so counts and shares are approximate.", "A shell's centre is the mean energy of the middle 80% of its filled states, over all its element's atoms, and its marks are the means around their 10% and 90% points. Its count includes its share of the bonds, so a formally empty shell has one too.", "What a shell has below the lowest energy that is counted, as in the 2s bands of N, O and F, is left out, so its count can be short.", "Energies are from the valence-band top, and states are counted down to −12 eV. A shell may have gaps between its marks, so its centre is a mean and needn't be a level. Weight in a distant band can pull a mark far out, and the centre too.", "The U lowers the filled states of the shell that it acts on and raises the empty ones, so these figures depend on its size.", "The shares of the highest filled and the lowest empty state are means over any states that are degenerate with them. Those within 0.3 eV can differ, since a flatter band nearby can outweigh that state.", "The rest of the states lies in shells that aren't named, such as most elements' outer s, or in no orbital, as between the atoms. Most metals' empty p shells aren't projected on, so their neighbours' counts and shares take in part of that weight.", "The d shell of La is wide enough to take in part of the neighbours' states, so its weight in the filled states can be too high.", "The f shell of La is empty in the free atom, so its count is mixed in from other states, and its weight in the filled states depends much on the projection.", "r²SCAN puts the empty f levels of La too low, so their share of the lowest empty states can be too high.", "The remaining notes are on the crystal's structure and ground state.", "In our tests on oxides, the gap in r²SCAN with a U missed measured ones by 0.5 eV on average, and was about as often too wide as too narrow.", "r²SCAN+U can choose the wrong magnetic order, or give one to a crystal that really has none."], "structure": {"cell": {"a": 5.588, "b": 7.868, "c": 5.558}, "sites": [["La", "4c", 0.0328, 0.25, 0.4928], ["Fe", "4a", 0, 0, 0], ["O", "4c", 0.4838, 0.25, 0.5768], ["O", "8d", 0.2157, 0.541, 0.7163]], "relaxed_in": "r²SCAN+U (U = 2.5 eV on Fe)", "starting_structure": "a measured one from the Crystallography Open Database"}, "values": {"filled_shells": {"La 5d": {"electrons_per_atom": 1.2, "centre_eV": -2.97, "lower_mark_eV": -5.1, "upper_mark_eV": -1.4}, "La 4f": {"electrons_per_atom": 0.2, "centre_eV": -2.08, "lower_mark_eV": -4.2, "upper_mark_eV": -1.0}, "Fe 3d": {"electrons_per_atom": 5.7, "centre_eV": -5.48, "lower_mark_eV": -6.6, "upper_mark_eV": -1.5}, "O 2p": {"electrons_per_atom": 5.0, "centre_eV": -2.47, "lower_mark_eV": -5.1, "upper_mark_eV": -0.8}}, "shares_within_0.3_eV_of_the_valence_band_top_percent": {"O 2p": 77, "Fe 3d": 18, "La 5d": 1, "La 4f": 1, "the rest": 4}, "shares_within_0.3_eV_of_the_conduction_band_bottom_percent": {"Fe 3d": 87, "O 2p": 8, "La 5d": 2, "La 4f": 2, "the rest": 1}, "shares_of_the_highest_filled_state_percent": {"O 2p": 81, "Fe 3d": 15, "La 4f": 1, "the rest": 3}, "shares_of_the_lowest_empty_state_percent": {"Fe 3d": 86, "O 2p": 6, "La 4f": 4, "La 5d": 3, "the rest": 1}}, "ground_state": {"method": "r²SCAN+U", "program": "our DFT code", "energy_above_hull_meV_per_atom": 0, "magnetic_order": "antiferromagnetic"}, "run_times": {"this_property": ["Our DFT code, r²SCAN+U single point with density of states (20 atoms, 100 k-points, 700-point k-mesh for the density of states, spin-polarised): 2.8 min on 16 vCPUs (Intel Xeon)."]}}